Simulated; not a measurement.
{"formula": "CeBr2F", "space_group": "R3m", "property": "refractive index and optical absorption", "method": {"name": "r²SCAN+rVV10 by independent particles, moved to HSE06's gap, without excitons, local fields, phonons or spin–orbit coupling", "program": "dft", "known_error": "We have no test on magnets, and in our tests on 54 other crystals with direct gaps over 1.2 eV, it missed the refractive index measured below the gap by 3% on average."}, "notes": ["Spin–orbit coupling, which is left out, splits a partly filled f shell, and may change the gap and this spectrum markedly.", "The onsets share the error of HSE06's gap. We have no test on such magnets, and in our tests on 44 magnetic insulators of 3d metals HSE06 missed the measured gap by 0.7 eV on average.", "Coordinates of k are in the reciprocal axes of the conventional cell.", "The remaining notes are on the crystal's structure and ground state.", "r²SCAN leaves the 4f electron of trivalent Ce at the Fermi level, which can make an insulator a metal. A partly filled 4f shell has several states in r²SCAN, and a calculation can end in one that is up to 0.1 eV per atom above the lowest.", "r²SCAN+rVV10 can choose the wrong magnetic order, or give one to a crystal that really has none."], "caution": "Some of these results are doubtful; see the notes after them.", "structure": {"cell": {"a": 4.159, "c": 20.989}, "sites": [["Ce", "3a", 0, 0, 0], ["Br", "3a", 0, 0, 0.2401], ["Br", "3a", 0, 0, 0.4265], ["F", "3a", 0, 0, 0.6666]], "relaxed_in": "r²SCAN+rVV10", "starting_structure": "a calculated one from the Alexandria database"}, "values": {"refractive_index_at_long_wavelengths": 1.76, "electronic_permittivity": 3.08, "refractive_index_at_589_nm": 1.78, "refractive_index_at_589_nm_by_polarisation": {"across c": 1.78, "along c": 1.77}, "birefringence_at_long_wavelengths": 0.013, "birefringence_at_589_nm": 0.014, "abbe_number": 54, "onset_of_direct_absorption_at_1_per_μm_eV": 4.43, "onset_above_band_gap_eV": 0.16, "onset_of_direct_absorption_at_10_per_μm_eV": 6.69, "direct_absorption_at_589_nm_per_μm": 0, "efficiency_of_an_ideal_solar_cell_0.5_μm_thick_by_direct_absorption_percent": 0.0}, "ground_state": {"method": "r²SCAN+rVV10", "program": "dft", "energy_above_hull_meV_per_atom": 0, "magnetic_order": "ferromagnetic", "kind_of_order_is_decided_in_this_method": false}, "notes_on_the_results": {"notes": ["Every transition is moved up by 3.47 eV, which makes the least direct gap 4.38 eV, as in HSE06. The band gap in HSE06 is 4.26 eV, and without phonons nothing is absorbed between the two.", "The transition across r²SCAN+rVV10's least direct gap, at the zone-boundary point k = (0, 0.5, 1), is forbidden or nearly so: its Kane energy 2|p|²/m is under 0.01 eV. No transition at that point up to 3.0 eV higher has a mean Kane energy of 1 eV.", "Some polarisation reaches 1 per μm at 4.40 eV, and at 4.54 eV all of them do, a spread of 0.14 eV. By axis, it is first reached at 4.41 eV across c and 4.54 eV along c.", "Up to 11 eV, the mean ε₂, smoothed by 0.1 eV, has peaks of 0.21 at 4.5 eV, 0.17 at 5.3 eV, 1.8 at 7.6 eV and 7.9 at 10.6 eV.", "The shift exceeds the gap that it corrects, so the strength of the absorption near the edge is uncertain. Where that absorption is strong, the index is uncertain too, even at long wavelengths. In a magnet one shift for all transitions is crude, and those within an ion's own shell, which colour many such crystals, are missing. Its magnetic order, with its orbitals, has less symmetry than the given structure, and so adds to any difference between polarisations. Domains, or warmth, would average that part out. Local fields would lower the index and the absorption most for light polarised perpendicular to its layers. In our tests on four layered semiconductors, that index less the one within the layers was 0.2 to 0.6 too high, so a large birefringence may be half the real one, and a small one many times too small or of the wrong sign. r²SCAN+rVV10 misplaces the f levels of Ce, so the transitions from or to them are unreliable.", "The order of its spins splits polarisations that the given structure makes alike, so the spread of the onsets is unsure, and the birefringence may owe something to that order.", "The remaining notes are on the crystal's structure and ground state.", "The crystal's relaxation began in space group Cm with 4 atoms in the primitive cell, and ended within 0.03 Å of the higher symmetry of space group R3m.", "The magnetic order is undecided, since the lowest states are too close to rank with confidence.", "The gap depends on the order: in r²SCAN+rVV10 and on the same k-points, another state, with opposed spins and no net moment, has a gap that is 0.07 eV wider.", "Beside the open 4f shell of trivalent Ce, the gap in r²SCAN+rVV10 usually opens at the 4f levels, and one of this size was typically a third of HSE06's in our tests."]}, "run_times": {"this_property": ["HSE06 single point with band energies (4 atoms, 64 k-points, bands at 4 k-points, spin-polarised): 3.0 min on 16 vCPUs (Intel Xeon).", "r²SCAN+rVV10 single point with independent-particle optics, 2 runs (4 atoms, 375 k-points, spin-polarised): 3.7 min (1 k-point for the optics, 19 empty bands) and 14 min (32 empty bands, k·p interpolation between the k-points) on 4 vCPUs (Intel Xeon).", "Together these used 2.0 vCPU-hours."]}}